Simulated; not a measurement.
{"formula": "Zr7Rh3", "space_group": "P6_3mc", "property": "optical response and colour of a metal", "method": {"name": "r²SCAN", "program": "dft", "known_error": "In our tests on 21 metals, its reflectance near 633 nm missed the measured one by 4 percentage points in the median, but by 19 to 28 in copper, TiN and AuAl₂, and in an earlier test by 38 in VN."}, "notes": ["The spectrum is that of independent particles, without local fields or spin–orbit coupling. The free electrons' damping isn't calculated, but taken as 0.1 eV. The transitions between bands are smeared by 0.1 eV, and their lifetimes, which would smooth peaks and dips, are left out.", "A reflectance is a flat surface's at normal incidence, and the colour is that of its mirror reflection in daylight. They and ε are means over polarisations. The film is free-standing and has that mean ε, and the sunlight is AM1.5G. The sphere is far smaller than the wavelength, and a value for a range is a mean over photon energy.", "The lowest plasmon is taken as the first energy at which ε₁ rises through zero with an ε₂ under 2, or under 5 if that zero is sharp. The strongest peak of energy loss can lie far higher. Over 8 eV ε₁ often grazes zero, so the plasmon can be many eV wide, and another zero could have counted. Its energy hasn't been tested against measurement."], "structure": {"cell": {"a": 9.166, "c": 5.733}, "sites": [["Zr", "2b", "1/3", "2/3", 0], ["Zr", "6c", 0.1313, 0.8687, 0.1807], ["Zr", "6c", 0.462, 0.538, 0.4766], ["Rh", "6c", 0.1895, 0.8105, 0.7339]], "relaxed_in": "r²SCAN", "starting_structure": "a calculated one from the Alexandria database"}, "values": {"unscreened_plasma_energy_of_free_electrons_eV": 1.83, "least_unscreened_plasma_energy_over_polarisations_eV": 1.61, "polarisation_of_plasmon_and_onset": "across c", "lowest_plasmon_eV": 15.45, "interband_onset_eV": null, "reflectance_percent": {"450 nm": 51, "550 nm": 56, "633 nm": 59, "650 nm": 59}, "permittivity_at_633_nm": {"ε1": -3.4, "ε2": 23}, "interband_ε2": {"0.5 eV": 107, "0.75 eV": 76, "1 eV": 50, "1.25 eV": 37, "1.5 eV": 34, "2 eV": 22, "3 eV": 15, "5 eV": 9.3}, "plasmonic_quality_−ε1/ε2_at_633_nm": 0.15, "colour_CIELAB": {"L*": 80, "a*": 0, "b*": 5, "C*": 5}, "sunlight_absorbed_by_an_opaque_piece_percent": 39, "daylight_through_a_10_nm_film_percent": 22, "width_of_hyperbolic_range_eV": 0.0, "absorption_of_a_small_sphere_in_water_um2_per_um3": {"400 to 700 nm": 14, "700 to 1350 nm": 4.1}, "mean_interband_ε2_from_800_to_2500_nm": 57}, "ground_state": {"method": "r²SCAN", "program": "dft", "energy_above_hull_meV_per_atom": 0, "magnetic_order": "none"}, "notes_on_the_results": {"notes": ["The free electrons' plasma energy is 1.83 eV (1.9 across c and 1.6 along c). The plasmon is given for light polarised across c, where the crystal conducts best. That polarisation's ε₁ first rises through zero at 0.25 eV, but with an ε₂ of 199 that is too damped to count as a plasmon. The lowest zero that is sharp, or has little loss, is the plasmon at 15.45 eV.", "For light polarised across c, the ε₂ of the transitions between bands is already over 1 at 0.3 eV, the lowest energy that is looked at, so no onset is given. A clear window, in which it stays under 1 just above the plasmon, is looked for only where the plasmon lies under 5 eV.", "At 633 nm, by axis, ε is −6.1 + 23i across c and 2.1 + 22i along c. Depending on the polarisation, it reflects 61% across c and 54% along c, a contrast of 7 points.", "The absorption of a small sphere of it in water has no strong, clear peak between 0.5 and 5 eV, but rises to 56 μm² per μm³ by 5 eV. The sphere's plasmon needs ε₁ near −3.5 and a small ε₂.", "From 2.30 eV to 2.91 eV, ε₁ is negative for one polarisation and positive for another, and that is the widest of several such stretches. But to count as hyperbolic it has to be larger in size than ε₂ in both, and no such range is 0.05 eV wide. Within that stretch it comes nearest at 2.80 eV, where ε is −1.5 + 14i across c and 0.74 + 17i along c."]}, "run_times": {"this_property": ["r²SCAN single point with independent-particle optics (20 atoms, 200 k-points, 355 bands, k·p interpolation between the k-points): 8.4 min on 4 vCPUs (Intel Xeon)."]}}